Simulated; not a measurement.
{"material": "amorphous SiO₂/largely crystalline HfO₂ with an oxide layer of 75% Gd and 25% Be", "family": "dipole layers between amorphous silica and largely crystalline hafnia", "design": {"dopant": "Be", "codopant": "Gd", "share": 75}, "added_cations_1e14_per_cm2": {"Be": 1.81, "Gd": 5.44}, "method": "Learned potentials made this structure. NEP89 quenched the two films, and PET-MAD relaxed them, and then, with every mass set to 25 u, melted the middle of the stack at 5000 K, held it at 3200 K for 4.5 ps, cooled it to 1400 K in 9 ps and then to 100 K, and relaxed it. r²SCAN in VASP at 420 eV (PAW, Γ point, dipole correction) then relaxed it for up to 12 steps, towards 0.12 eV/Å. Atoms tagged 0 stayed where the potentials put them, and those tagged 2 moved as one body. A threshold shift is the vacuum step of a blank, which is the same stack with a layer of HfO₂, less this stack's. The learned potential is poor for open 4f shells, so it melted Y in place of Gd, and only the DFT relaxation tells the two apart. There Gd is trivalent, with its 4f electrons held in the core, so their levels are left out of the gap. Our DFT code has no PAW file of Eu, Gd or Yb with 4f in the core, so VASP calculated these cells. The undoped ones are our DFT code's.", "check_against_measurements": "This method missed its check: for six elements, differences between mean shifts were 0.32 V off, where 0.25 was allowed and predicting no change gives 0.44. That supports a large change's direction, and not its size. The other quantities are unchecked. No measured shift was compared for Be. Measured with Gd alone, in other stacks: about −0.35 V from a cap of unknown dose, though +0.11 V without the gate's silicon overlayer (Caraveo-Frescas et al., Applied Physics Letters, 2012).", "limits": "There is no silicon channel, gate metal or fixed charge, and the layer was put at the interface by hand. The potentials have no explicit long-range electrostatics. PET-MAD's energies favour large dipoles more than r²SCAN's do, so it probably exaggerates differences between layers. The slab's free faces can set its gap. The melt's height is fixed by an assumed volume for each oxide, which the added thickness mostly repeats.", "note": "This is one small glass. Its step scatters from glass to glass by 0.6 to 1.2 V, depending on the layer, so only the mean of many is a prediction. A state's shares are of its weight inside VASP's PAW spheres, and another division would give other shares.", "zero_of_the_shifts": "The blank only adds HfO₂ to HfO₂, which should shift nothing, yet its vacuum step lies 0.26 ± 0.05 V from that of the stack with no layer, for an unknown cause. So the zero of these shifts is unsure by about that much, and those from the blank were mostly more negative than the measured ones.", "threshold_shift_of_all_cells_V": {"mean": -0.339, "standard_error": 0.062, "cells": 125, "mean_from_the_stack_with_no_layer": -0.072}, "r2SCAN": {"vacuum_step_hafnia_less_silica_eV": -1.99, "slab_gap_eV": 3.74, "highest_filled_state_shares": {"O": 0.98, "Si": 0.0, "Hf": 0.0, "Gd": 0.02, "Be": 0.0}, "lowest_empty_state_shares": {"O": 0.15, "Si": 0.0, "Hf": 0.85, "Gd": 0.0, "Be": 0.0}, "threshold_shift_V": 0.364, "largest_force_left_eV_per_angstrom": 0.085, "dopants": {"Be": {"effective_coordination_number": 3.21, "oxygen_bond_angstrom": 1.601, "share_of_its_oxygens_on_Si": 0.0, "share_of_its_oxygens_on_Hf": 1.0}, "Gd": {"effective_coordination_number": 5.04, "oxygen_bond_angstrom": 2.282, "share_of_its_oxygens_on_Si": 0.46, "share_of_its_oxygens_on_Hf": 0.65}}, "Si_O_Si_bridges": 42, "oxygens_on_one_Si": 12, "O_O_bonds": 0}, "structure_from_the_learned_potentials": {"cell_angstrom": [10.5, 10.5, 29.0], "elements": "O Si O O O O O O O O O O O Si Si Si O O Si Si O O O O Si Si O Si Si O Si O Si O O O O Si O Si Si O O O Si O O O O O Si O O O O O O O Si O Si O Si O O Si Si Si Si O O O O Hf O O O Hf O O O Hf O O Hf O O Hf Hf O O Hf O O O O Hf O O O O Hf Hf O Hf O Hf Hf O Hf O O O Hf O O Hf O O Hf O O O Hf Hf O Hf O O O O Hf Hf O O Hf O O O O O Hf O O Gd Be Gd Gd O O O Gd O O O O Be O O Gd Gd O O", "tags": "1001100011101111001100100000111001101100011111010110100111100001110011001211212221112211222111111221212222212112122211212211211122122112211122211111111111111111111", "positions_angstrom": [[8.569, 8.545, 13.076], [8.002, 7.991, 6.089], [7.133, 3.147, 7.46], [7.98, 6.468, 9.447], [1.631, 6.274, 10.834], [8.863, 3.274, 5.552], [6.727, 7.056, 5.702], [1.797, 2.548, 8.539], [7.35, 5.539, 13.187], [4.062, 5.896, 12.258], [8.418, 6.905, 15.462], [3.029, 1.208, 6.625], [0.951, 1.641, 12.953], [3.439, 10.079, 11.868], [8.609, 4.783, 12.572], [9.192, 5.935, 16.512], [7.755, 9.486, 5.427], [6.931, 1.698, 5.203], [4.606, 4.727, 11.22], [4.214, 7.477, 11.812], [6.109, 5.636, 7.835], [7.339, 0.576, 7.564], [0.632, 4.324, 9.643], [2.779, 5.827, 8.441], [5.842, 5.8, 6.248], [6.678, 1.872, 8.33], [9.803, 2.257, 8.008], [6.895, 0.259, 6.005], [4.616, 8.916, 9.513], [2.824, 3.67, 13.845], [0.658, 6.498, 12.064], [10.271, 7.116, 8.22], [10.006, 3.238, 6.689], [5.716, 7.907, 12.117], [3.738, 0.64, 13.025], [5.298, 10.439, 6.007], [5.635, 5.559, 10.292], [6.902, 2.708, 11.398], [10.113, 4.796, 7.135], [2.876, 5.554, 6.841], [8.895, 7.682, 8.879], [6.954, 2.029, 9.898], [8.104, 3.827, 11.34], [4.586, 10.069, 10.694], [9.471, 8.898, 11.764], [9.885, 10.469, 11.951], [8.03, 8.326, 7.674], [3.258, 4.24, 10.436], [1.516, 6.285, 6.256], [3.247, 8.59, 12.556], [0.749, 0.845, 11.58], [4.183, 9.732, 8.173], [7.297, 1.689, 12.565], [0.881, 2.665, 6.04], [4.234, 6.1, 6.117], [9.158, 8.63, 10.196], [0.225, 6.056, 15.968], [3.741, 7.736, 10.231], [2.074, 5.132, 9.769], [3.01, 3.944, 6.648], [10.464, 6.344, 6.796], [6.355, 4.455, 5.433], [4.367, 0.51, 7.211], [2.016, 10.486, 11.119], [0.126, 1.82, 10.46], [6.375, 6.453, 9.205], [2.219, 2.569, 6.959], [7.271, 3.165, 5.847], [0.363, 2.765, 9.206], [5.928, 8.03, 9.126], [9.401, 7.14, 5.79], [5.075, 1.674, 8.113], [7.49, 1.628, 20.008], [9.201, 10.113, 23.369], [5.84, 6.866, 17.899], [0.843, 10.278, 18.736], [5.7, 8.649, 21.975], [9.25, 5.745, 19.762], [2.2, 0.872, 21.789], [2.201, 3.398, 21.977], [7.451, 0.906, 23.745], [7.364, 8.325, 18.312], [5.984, 9.388, 19.189], [3.209, 5.281, 16.241], [7.45, 7.531, 22.265], [3.949, 6.157, 23.736], [1.229, 6.249, 13.571], [2.677, 1.734, 14.287], [2.201, 10.114, 23.37], [3.952, 8.965, 23.796], [9.199, 0.867, 21.786], [5.507, 0.774, 19.716], [7.632, 4.566, 19.741], [1.014, 3.018, 15.648], [3.99, 2.167, 20.088], [3.985, 7.433, 20.055], [1.724, 4.783, 14.966], [3.951, 0.907, 23.74], [2.201, 8.648, 21.978], [7.44, 7.136, 20.055], [5.701, 6.124, 21.784], [4.11, 7.108, 16.837], [3.95, 2.282, 22.27], [9.2, 3.392, 21.98], [5.701, 4.866, 23.366], [7.448, 3.717, 23.795], [3.949, 7.533, 22.267], [2.16, 6.099, 19.633], [7.45, 8.965, 23.792], [5.733, 5.61, 19.511], [5.776, 4.232, 18.014], [0.452, 3.714, 23.795], [5.686, 1.467, 17.846], [5.702, 10.116, 23.369], [9.202, 8.644, 21.977], [0.448, 6.155, 23.745], [9.383, 0.715, 19.672], [8.691, 4.518, 16.978], [9.204, 6.116, 21.784], [2.244, 1.035, 19.659], [2.195, 6.121, 21.786], [3.951, 3.716, 23.795], [9.26, 0.835, 15.498], [0.306, 8.423, 18.241], [0.45, 7.527, 22.27], [4.985, 7.905, 15.326], [0.549, 1.404, 16.659], [3.718, 10.168, 19.803], [0.451, 8.964, 23.797], [7.45, 6.158, 23.736], [10.04, 9.047, 16.444], [2.2, 4.865, 23.368], [7.449, 2.28, 22.271], [0.358, 7.448, 20.106], [0.449, 1.884, 20.246], [0.451, 2.279, 22.269], [5.7, 3.399, 21.975], [1.988, 7.279, 17.963], [2.146, 2.007, 17.93], [4.013, 8.955, 17.584], [5.703, 0.873, 21.788], [9.201, 4.864, 23.369], [0.448, 0.904, 23.741], [0.518, 4.922, 19.498], [5.124, 10.338, 16.328], [8.768, 10.056, 16.197], [3.966, 3.222, 17.457], [9.184, 1.796, 13.558], [8.956, 9.338, 19.056], [5.435, 3.42, 11.684], [9.167, 6.874, 17.967], [10.267, 7.851, 14.592], [3.726, 4.967, 19.216], [9.697, 5.849, 11.921], [4.118, 1.721, 15.725], [9.432, 3.907, 13.66], [4.259, 8.819, 19.225], [9.369, 1.678, 17.977], [7.326, 9.567, 16.601], [6.745, 7.394, 13.868], [7.557, 3.04, 18.078], [0.361, 8.12, 12.201], [1.649, 0.37, 15.442]]}, "structure_after_r2SCAN": {"cell_angstrom": [10.5, 10.5, 29.0], "elements": "O Si O O O O O O O O O O O Si Si Si O O Si Si O O O O Si Si O Si Si O Si O Si O O O O Si O Si Si O O O Si O O O O O Si O O O O O O O Si O Si O Si O O Si Si Si Si O O O O Hf O O O Hf O O O Hf O O Hf O O Hf Hf O O Hf O O O O Hf O O O O Hf Hf O Hf O Hf Hf O Hf O O O Hf O O Hf O O Hf O O O Hf Hf O Hf O O O O Hf Hf O O Hf O O O O O Hf O O Gd Be Gd Gd O O O Gd O O O O Be O O Gd Gd O O", "tags": "1001100011101111001100100000111001101100011111010110100111100001110011001211212221112211222111111221212222212112122211212211211122122112211122211111111111111111111", "positions_angstrom": [[8.539, 8.56, 13.049], [8.002, 7.991, 6.089], [7.133, 3.147, 7.46], [7.977, 6.472, 9.456], [1.63, 6.299, 10.816], [8.863, 3.274, 5.552], [6.727, 7.056, 5.702], [1.797, 2.548, 8.539], [7.352, 5.55, 13.158], [4.077, 5.918, 12.271], [8.415, 6.99, 15.435], [3.029, 1.208, 6.625], [0.923, 1.632, 12.945], [3.404, 10.091, 11.862], [8.642, 4.819, 12.582], [9.18, 6.017, 16.483], [7.755, 9.486, 5.427], [6.931, 1.698, 5.203], [4.611, 4.746, 11.229], [4.196, 7.493, 11.802], [6.109, 5.636, 7.835], [7.339, 0.576, 7.564], [0.636, 4.333, 9.642], [2.779, 5.827, 8.441], [5.842, 5.8, 6.248], [6.678, 1.872, 8.33], [9.803, 2.257, 8.008], [6.895, 0.259, 6.005], [4.611, 8.925, 9.514], [2.727, 3.721, 13.761], [0.642, 6.532, 12.028], [10.271, 7.116, 8.22], [10.006, 3.238, 6.689], [5.693, 7.955, 12.093], [3.683, 0.641, 13.037], [5.298, 10.439, 6.007], [5.636, 5.574, 10.296], [6.88, 2.671, 11.418], [10.113, 4.796, 7.135], [2.876, 5.554, 6.841], [8.895, 7.682, 8.879], [6.956, 2.04, 9.901], [8.162, 3.718, 11.457], [4.554, 10.083, 10.692], [9.43, 8.925, 11.736], [9.845, 10.49, 11.924], [8.03, 8.326, 7.674], [3.259, 4.264, 10.451], [1.516, 6.285, 6.256], [3.214, 8.596, 12.543], [0.717, 0.845, 11.564], [4.183, 9.732, 8.173], [7.204, 1.623, 12.586], [0.881, 2.665, 6.04], [4.234, 6.1, 6.117], [9.132, 8.661, 10.171], [0.211, 6.119, 15.941], [3.728, 7.742, 10.222], [2.076, 5.144, 9.766], [3.01, 3.944, 6.648], [10.464, 6.344, 6.796], [6.355, 4.455, 5.433], [4.367, 0.51, 7.211], [1.981, 10.482, 11.109], [0.125, 1.846, 10.461], [6.373, 6.461, 9.2], [2.219, 2.569, 6.959], [7.271, 3.165, 5.847], [0.36, 2.778, 9.2], [5.92, 8.035, 9.13], [9.401, 7.14, 5.79], [5.075, 1.674, 8.113], [7.455, 1.688, 19.951], [9.161, 10.16, 23.304], [5.801, 6.955, 17.861], [0.811, 10.336, 18.727], [5.661, 8.697, 21.91], [9.188, 5.814, 19.706], [2.161, 0.92, 21.724], [2.162, 3.445, 21.912], [7.412, 0.954, 23.68], [7.316, 8.405, 18.262], [5.963, 9.472, 19.144], [3.12, 5.338, 16.17], [7.41, 7.578, 22.2], [3.91, 6.205, 23.672], [1.196, 6.284, 13.539], [2.621, 1.794, 14.25], [2.162, 10.162, 23.305], [3.912, 9.013, 23.732], [9.159, 0.914, 21.721], [5.462, 0.845, 19.648], [7.594, 4.633, 19.682], [1.019, 2.992, 15.613], [3.946, 2.234, 20.043], [3.922, 7.531, 20.024], [1.63, 4.793, 14.912], [3.912, 0.954, 23.675], [2.162, 8.695, 21.913], [7.413, 7.2, 19.998], [5.662, 6.171, 21.719], [4.036, 7.153, 16.824], [3.911, 2.33, 22.205], [9.161, 3.44, 21.916], [5.661, 4.914, 23.301], [7.408, 3.764, 23.73], [3.91, 7.581, 22.202], [2.094, 6.182, 19.581], [7.41, 9.012, 23.727], [5.705, 5.685, 19.447], [5.731, 4.324, 17.974], [0.413, 3.761, 23.73], [5.627, 1.524, 17.787], [5.662, 10.163, 23.304], [9.163, 8.692, 21.912], [0.409, 6.202, 23.68], [9.356, 0.775, 19.616], [8.663, 4.605, 16.947], [9.165, 6.164, 21.719], [2.206, 1.106, 19.616], [2.156, 6.169, 21.722], [3.912, 3.764, 23.73], [9.243, 0.879, 15.439], [0.254, 8.496, 18.228], [0.411, 7.575, 22.206], [4.902, 7.95, 15.315], [0.549, 1.374, 16.624], [3.684, 10.249, 19.735], [0.412, 9.011, 23.732], [7.411, 6.205, 23.672], [10.018, 9.154, 16.45], [2.161, 4.913, 23.303], [7.41, 2.327, 22.206], [0.326, 7.518, 20.071], [0.41, 1.951, 20.194], [0.412, 2.326, 22.204], [5.661, 3.447, 21.91], [1.93, 7.359, 17.919], [2.105, 2.029, 17.881], [3.969, 9.002, 17.549], [5.664, 0.921, 21.723], [9.161, 4.912, 23.304], [0.409, 0.952, 23.676], [0.465, 5.018, 19.432], [5.042, 10.382, 16.216], [8.731, 10.126, 16.169], [3.892, 3.32, 17.366], [9.148, 1.886, 13.516], [8.911, 9.407, 19.011], [5.448, 3.442, 11.69], [9.138, 6.959, 17.929], [10.285, 7.943, 14.559], [3.682, 5.11, 19.133], [9.69, 5.864, 11.855], [4.069, 1.828, 15.652], [9.515, 4.027, 13.708], [4.2, 8.893, 19.179], [9.358, 1.692, 17.91], [7.292, 9.626, 16.557], [6.703, 7.414, 13.873], [7.513, 3.079, 17.994], [0.328, 8.15, 12.158], [1.683, 0.361, 15.425]]}, "run_times": ["melt and quench of 2 cells with the learned potential PET-MAD, 64 runs (163 atoms): 2,070 to 7,181 s each on 4 vCPUs (AMD EPYC, Intel Xeon).", "r²SCAN relaxation in VASP, 127 runs (163 atoms): 736 to 7,932 s each on 16 vCPUs (AMD EPYC, Intel Xeon).", "HSE06 single point in VASP, 4 runs (163 atoms): 1,262 to 3,246 s each on 16 vCPUs (AMD EPYC)."]}